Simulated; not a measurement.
{"formula": "K3CdB5O10", "space_group": "P2_1/c", "property": "an insulator's quasiparticle gap, as photoemission measures it", "method": {"name": "G₀W₀, starting from the crystal as relaxed in r²SCAN", "program": "dft", "settings": {"start": "r²SCAN"}, "as_run": ["G₀W₀ from r²SCAN, by the DFT code, on the structure that r²SCAN relaxed in the DFT code, with the screening's full dependence on frequency and without spin–orbit coupling or phonons."], "by_quantity": ["band gap, least direct gap: G₀W₀ from r²SCAN"], "in_general": "One step of many-body perturbation theory corrects a starting functional's band edges for screened exchange and correlation. Excitons, phonons and spin–orbit coupling, which usually lower absorption edges, are left out. Started from r²SCAN it averaged 0.1 eV above 24 simple solids' measured gaps, and started from HSE06 0.3, scattering by 0.2. From r²SCAN, shallow filled d levels left gaps too narrow, by 1.4 eV in CuCl and 0.5 in ZnO, probably partly because our basis is incomplete. The DFT code calculates the quasiparticle levels. Our own scripts extrapolate them in plane waves and k-points, interpolate the corrections onto the crystal's denser bands, and for heavy atoms may estimate spin–orbit coupling from its effect in r²SCAN."}, "notes": ["G₀W₀ from r²SCAN, by the DFT code, on the structure that r²SCAN relaxed in the DFT code, with the screening's full dependence on frequency and without spin–orbit coupling or phonons."], "caution": "Some of these results are doubtful; see the notes after them.", "structure": {"cell": {"a": 7.563, "b": 18.825, "c": 8.364, "beta": 120.75}, "sites": [["K", "4e", 0.1064, 0.0778, 0.132], ["K", "4e", 0.1334, 0.0636, 0.6959], ["K", "4e", 0.3076, 0.7471, 0.0735], ["Cd", "4e", 0.4113, 0.5891, 0.3638], ["B", "4e", 0.0251, 0.1858, 0.3461], ["B", "4e", 0.2748, 0.2178, -0.0123], ["B", "4e", 0.3558, 0.5718, 0.9839], ["B", "4e", 0.3765, 0.565, 0.7007], ["B", "4e", 0.4003, 0.1544, 0.5513], ["O", "4e", 0.07, 0.2415, 0.8836], ["O", "4e", 0.1619, 0.6667, 0.2866], ["O", "4e", 0.1802, 0.1372, 0.4466], ["O", "4e", 0.2748, 0.5462, 0.0815], ["O", "4e", 0.2811, 0.5457, 0.8017], ["O", "4e", 0.3275, 0.5279, 0.5452], ["O", "4e", 0.3057, 0.1477, 0.0033], ["O", "4e", 0.4298, 0.2319, 0.5656], ["O", "4e", 0.5024, 0.6246, 0.0487], ["O", "4e", 0.5067, 0.6226, 0.7608]], "relaxed_in": "r²SCAN", "starting_structure": "a measured one from the Crystallography Open Database"}, "values": {"band_gap_by_G₀W₀_from_r²SCAN_in_eV": 7.11, "least_direct_gap_by_G₀W₀_from_r²SCAN_in_eV": 7.16, "excess_of_the_least_direct_gap_over_the_band_gap_by_G₀W₀_from_r²SCAN_in_eV": 0.06}, "notes_on_the_results": {"notes": ["Band gap by G₀W₀: 7.11 eV, indirect, from the zone-boundary point k = (0.5, 0.5, −0.5) to Γ. The least direct gap is 7.16 eV, at Γ. Other k-points, in another valley or along a flat band, lie so near an edge in energy that whether the gap is direct is too close to tell. Taken at face value, the valence band is 0.02 eV lower at a point near k = (0.17, 0.25, −0.4) than at the zone-boundary point k = (0.5, 0.5, −0.5). Here k is in the reciprocal axes of the conventional cell.", "In r²SCAN, G₀W₀'s two edge states lie 4.51 eV apart. With bare exact exchange in place of r²SCAN's exchange and correlation they would lie 14.0 eV apart, so screening takes back 6.9 eV. The quasiparticles' weights Z are 0.80 at the top and 0.87 at the bottom.", "Convergence: 6 k-points, with the screening and the empty bands cut off at 100 eV, give an unconverged 6.53 eV. Extrapolating the mesh, from 3 and 6 points, changes that by 0.00 eV. Extrapolating the basis, by runs with harder PAW files and cutoffs of up to 260 eV on a coarser mesh, and by a remainder that is fitted to higher cutoffs in small cells, changes it by +0.58 eV. An edge lies between the mesh's points, where the correction is interpolated. The numerical error is about ±0.09 eV, mostly from the basis."], "on_the_method": {"caveats": ["An edge lies between the mesh's points, where the correction is interpolated. The numerical error is about ±0.09 eV, mostly from the basis."], "uncertainty_of_the_calculation": {"band gap": "0.09 eV"}}}, "run_times": {"this_calculation": ["G₀W₀@r²SCAN quasiparticle energies with their ground state, 4 runs (76 atoms): from 71 s (1 k-point, 5,170 bands, 165 eV screening cutoff) to 4.7 min (1 k-point, 9,987 bands, 260 eV screening cutoff) on 60 vCPUs (AMD EPYC), summing to 8.9 min.", "G₀W₀@r²SCAN quasiparticle energies with their ground state, 2 runs (76 atoms, 1 k-point): 60 s (2,568 bands, 100 eV screening cutoff) and 67 s (2,744 bands, 105 eV screening cutoff) on 16 vCPUs.", "r²SCAN single point with band energies, 2 runs (76 atoms, 10 k-points): 10 s (bands at 3 k-points) and 12 s (bands at 2 k-points) on 16 vCPUs (AMD EPYC).", "r²SCAN+SOC single point with band energies (76 atoms, 10 k-points, with a search for the band edges over many further k-points): 85 s on 16 vCPUs (AMD EPYC).", "Together these used 9.9 vCPU-hours."]}}